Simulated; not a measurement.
{"formula": "SrCaO2", "space_group": "I4_1/amd", "property": "point defect", "of": {"defect": "Sr on Ca's site"}, "method": {"name": "HSE06 supercell at one k-point, with the atoms held where r²SCAN left them after a search in PBEsol, and corrected for its size", "program": "VASP 6.6.1, with our DFT code for the band gap and the permittivities, and pydefect 0.10.1 for the correction"}, "notes": ["Charges from +2 to −2 were calculated, in a supercell of 64 atoms whose images lie 10.0 Å apart. There, at one mean-value k-point, away from Γ, VASP relaxed 15 defect structures with PBEsol, and then, with r²SCAN, the best at each charge that the defect held. A relaxation stops, often at its first step in the second functional, once it is predicted to gain under 4 meV more in the first or 8 meV in the second, and that gain is counted. One that runs out of steps may have up to 50 meV left. The size correction (after Kumagai and Oba) uses a static permittivity of 16 to 22 by axis.", "An electron that might trap itself beside it wasn't sought.", "The remaining notes are on the crystal's structure and ground state.", "The gap in r²SCAN is typically 20 to 30% too narrow, by our tests."], "caution": "Some of these results are doubtful; see the notes after them.", "structure": {"origin_choice": 2, "cell": {"a": 5, "c": 9.926}, "sites": [["Sr", "4a", 0, 0.75, 0.125], ["Ca", "4b", 0, 0.25, 0.375], ["O", "8e", 0, 0.25, 0.1351]], "relaxed_in": "r²SCAN", "starting_structure": "a calculated one from the Alexandria database"}, "values": {"stable_charges": null, "transition_levels": null}, "ground_state": {"method": "r²SCAN", "program": "our DFT code", "energy_above_hull_meV_per_atom": 35, "magnetic_order": "none"}, "notes_on_the_results": {"notes": ["VASP then ran HSE06 on two of the defect's structures and on the perfect cell, with the atoms held. Those are the states that were stable in r²SCAN or might become so, and the hybrid hasn't tested any other charge. The valence-band top is the perfect cell's highest level, moved by r²SCAN's step from its k-point to the true top, and the gap of 5.0 eV is HSE06's by our DFT code.", "Its levels in HSE06 aren't settled, since the study in r²SCAN, with self-interaction taken out, traps a hole on it, and the hybrid binds it less than that study does, and by under 0.6 eV if at all, on a structure from that study.", "Counting from the valence-band top, the study from r²SCAN's energies, in the same gap, has (+1/0) at 0.43 eV. That study's energy at a charge of +1 isn't plain r²SCAN's, whose self-interaction tends to spread a carrier. The trapped hole's energy is taken from its orbital, as calculated in the same structure without that carrier. Not all of that study's levels are settled.", "These further numbers aren't settled. A state at a charge of +1 isn't counted, since some of the charge is in a band. If it is counted, then by HSE06's own states, at +1 and 0, (+1/0) lies 0.02 eV inside the valence band, and the charge is 0 throughout the gap. The energy of so spread a hole depends on the cell. At its one k-point, the perfect crystal's highest filled level lies 0.17 eV below the valence-band top, and the hole gains up to 0.13 eV by exchange with itself.", "The remaining notes are on the crystal's structure and ground state.", "Another structure of this formula, one from Alexandria in space group R-3m, lies 6 meV per atom below the crystal."], "on_the_method": {"known_error": "This sort of defect wasn't checked systematically, but donors' levels deeper than 0.1 eV were 0.3 eV from measured ones on average, and anion vacancies' 0.5 eV."}}, "run_times": {"this_property": ["Our DFT code, r²SCAN single point (8 atoms, 75 k-points): 4 s on 4 vCPUs (AMD EPYC).", "Our DFT code, HSE06 single point with band energies (8 atoms, 75 k-points, bands at 1 k-point): 17 s on 16 vCPUs (AMD EPYC).", "Our DFT code, r²SCAN single point with band energies (8 atoms, 147 k-points, bands at 4 k-points): 5 s on 4 vCPUs (AMD EPYC).", "Our DFT code, r²SCAN DFPT Γ-point phonons, permittivity and Born charges with their ground state (8 atoms, 75 k-points, further k-points of its own for the field's response): 26 s on 4 vCPUs (AMD EPYC).", "pydefect, finite-size charge corrections, 17 runs: 2 to 5 s each on 4 vCPUs (AMD EPYC), summing to 41 s.", "Its runs, timed or not, include those on the perfect crystal, and the semilocal search for the defect's structures."]}}